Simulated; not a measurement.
{"formula": "La3B2N4", "space_group": "Immm", "property": "electric field gradients and quadrupole couplings", "method": {"name": "r²SCAN", "program": "dft", "known_error": "In our tests on 74 crystals, 83 quadrupole couplings of various elements lay typically 10% from the measured ones, and within 25% four times in five, though small ones can be far off."}, "notes": ["The gradients are for atoms at rest. Vzz is the tensor's principal value of largest size. A coupling is the size of eQVzz/h, for the isotope's tabulated quadrupole moment Q (Stone, IAEA, INDC(NDS)-0833, 2021). A site's number counts its element's sites in the structure's order."], "caution": "Some of these results are doubtful; see the notes after them.", "values": {"sites": {"La1": {"Vzz_1e21_V_per_m2": 11.2, "asymmetry": 0.91, "isotope": "139La", "quadrupole_coupling_size_MHz": 55.9, "highest_NQR_line_MHz": 10.9}, "La2": {"Vzz_1e21_V_per_m2": -10.4, "asymmetry": 0.68, "isotope": "139La", "quadrupole_coupling_size_MHz": 51.9, "highest_NQR_line_MHz": 10.6}, "B": {"Vzz_1e21_V_per_m2": 2.23, "asymmetry": 0.07, "Vzz_axis": "along a", "isotope": "11B", "quadrupole_coupling_size_MHz": 2.19, "highest_NQR_line_MHz": 1.09}, "N": {"Vzz_1e21_V_per_m2": 2.45, "asymmetry": 0.52, "isotope": "14N", "quadrupole_coupling_size_MHz": 1.21, "highest_NQR_line_MHz": 1.06}}}, "structure": {"cell": {"a": 3.632, "b": 6.418, "c": 11.003}, "sites": [["La", "2a", 0, 0, 0], ["La", "4j", 0.5, 0, 0.2993], ["B", "4h", 0, 0.1418, 0.5], ["N", "8l", 0, 0.2542, 0.3829]], "relaxed_in": "r²SCAN", "starting_structure": "a calculated one from the Materials Project"}, "ground_state": {"method": "r²SCAN", "program": "dft", "energy_above_hull_meV_per_atom": 0, "magnetic_order": "none"}, "notes_on_the_results": {"notes": ["By Löwdin's projections, B's p orbital along the axis of Vzz holds 0.66 electrons, and the two across it 0.80 each on average. These counts move charge from anions to cations, so they compare only between sites with like neighbours, and to about 0.03 electron. So small an imbalance says little about the gradient.", "At La1, La2 and N, a coarser mesh of k-points may change the gradient by up to a quarter, or by 0.04 × 10²¹ V/m² where it is small.", "Where the asymmetry is near 1, Vzz's sign and axis say little."]}, "run_times": {"this_property": ["r²SCAN single point with electric field gradients, 2 runs (9 atoms): 5 s (1,500 k-points) and 9 s (3,072 k-points) on 16 vCPUs (AMD EPYC).", "r²SCAN single point (9 atoms, 768 k-points): 27 s on 4 vCPUs (Intel Xeon).", "Together these used 5.5 vCPU-minutes."]}}